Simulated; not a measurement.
{"material": "amorphous La₁O₁.₂₉N₀.₁₄ on GaN", "family": "amorphous insulators on GaN and silicon carbide", "design": {"channel": "GaN", "host": "La", "guest": null, "share": 0.3, "nitrogen": 0.1}, "what": "one periodic stack of partly crystallised La₁O₁.₂₉N₀.₁₄ and GaN(0001), with two interfaces", "formula": "Ga120La40H18N126O60", "method": "Quenched from the melt with the learned potential PET-MAD, and partly relaxed in r²SCAN with the channel's inner planes held. The barriers use this stack's line-up, HSE06 edges for the channel, and dielectric-dependent PBE0 edges for the vibrating glass. The channel is two mirrored halves, whose backs are capped with hydrogen and face each other across a gap.", "check_against_measurements": {"summary": "Barriers for holes were compared with 18 photoemission values from three groups, mostly of simple oxides on GaN. A change of insulator within one group's values was 0.63 eV off, against 1.03 eV for predicting no change, but among the metal oxides alone it was hardly better than predicting no change. Barriers for electrons failed the same check (1.6 eV off, no better than no change), and oxynitrides, the interface's own dipole and the other properties are unchecked.", "properties": {"barrier for holes": {"bar": "missed, with an error in a change of 0.63 eV, where 0.5 was allowed and predicting no change gives 1.03", "least_change_taken_as_resolved": "0.65 eV"}}, "failed": {"barrier for electrons": "an error in a change of 1.63 eV, against a bar of 0.50 and 1.60 for predicting no change"}}, "known_limit": "Against 12 measured cases on GaN and SiC, ten of this method's conduction edges were within about 0.8 eV, as often high as low. MgO's was about 3 eV too low, and that of an oxide of Al and Ti 1.5 eV too high. So a change in the barrier for electrons between insulators was no better than predicting none.", "caveats": ["By our own rule, a cell is partly crystallised if its cations' strongest Bragg peak is over half a perfect crystal's. Glassy ones have 0.15 to 0.4 of it, and some lie between.", "The hybrid's gaps of these glasses can miss those of real films by about 2 eV either way. Silica's is 9.9 eV against a measured 8.9 (Afanas'ev and Stesmans, 2000), and MgO's barriers on GaN are 2.3 eV for holes and 0.1 for electrons, against a measured 1.2 and 2.8 (Supardan and colleagues, 2019)."], "caution": "Some of these results are doubtful; see the notes after them.", "against_photoemission": "This very pair wasn't compared. In the check's La₂O₃ on GaN, the barrier for holes is 0.97 eV below one group's measured value. Nitrogen moves the valence edge, and this design may miss by another amount.", "quench_ps": 13.8, "partly_crystallised": true, "strongest_bragg_peak_of_the_cations": 0.502, "barriers_ev": {"electrons": 1.47, "holes": -0.707}, "r2scan_gap_at_one_k_point_ev": 1.503, "largest_force_left_ev_angstrom": 0.064, "structure_from_learned_potential": {"lattice_angstrom": [[9.567, 5.524, 0.0], [-9.567, 5.524, 0.0], [0.0, 0.0, 49.622]], "sites_fractional": [["Ga", 0.0098, 0.5049, 0.5662], ["Ga", 0.1718, 0.8391, 0.5545], ["Ga", 0.0003, 0.9946, 0.567], ["Ga", 0.1632, 0.3278, 0.5644], ["Ga", 0.3382, 0.6686, 0.5566], ["Ga", 0.3342, 0.1706, 0.5661], ["Ga", 0.4974, 0.4988, 0.5671], ["Ga", 0.6693, 0.8283, 0.5653], ["Ga", 0.5042, 0.0019, 0.5682], ["Ga", 0.6683, 0.3337, 0.5675], ["Ga", 0.8356, 0.6619, 0.5646], ["Ga", 0.8368, 0.1689, 0.5668], ["N", 0.1714, 0.6703, 0.5505], ["N", 0.3409, 0.0051, 0.5525], ["N", 0.1648, 0.1619, 0.5523], ["N", 0.3317, 0.4981, 0.5519], ["N", 0.5044, 0.8372, 0.5525], ["N", 0.502, 0.3355, 0.5533], ["N", 0.6674, 0.6613, 0.5525], ["N", 0.8357, 0.9993, 0.5535], ["N", 0.6674, 0.166, 0.5536], ["N", 0.8385, 0.4965, 0.5529], ["N", 0.0002, 0.831, 0.5511], ["N", 0.0011, 0.3355, 0.5525], ["Ga", 0.1649, 0.664, 0.5105], ["Ga", 0.3386, 0.0049, 0.5121], ["Ga", 0.1662, 0.1652, 0.5132], ["Ga", 0.3335, 0.4969, 0.512], ["Ga", 0.5036, 0.8372, 0.5123], ["Ga", 0.5014, 0.3343, 0.5138], ["Ga", 0.6662, 0.6654, 0.5132], ["Ga", 0.8342, 0.0009, 0.5138], ["Ga", 0.6677, 0.1677, 0.5141], ["Ga", 0.8332, 0.4985, 0.5135], ["Ga", 0.9964, 0.8333, 0.5116], ["Ga", 0.9993, 0.3329, 0.5133], ["N", 0.0, 0.5, 0.5002], ["N", 0.1667, 0.8333, 0.5002], ["N", 0.0, 0.0, 0.5002], ["N", 0.1667, 0.3333, 0.5002], ["N", 0.3333, 0.6667, 0.5002], ["N", 0.3333, 0.1667, 0.5002], ["N", 0.5, 0.5, 0.5002], ["N", 0.6667, 0.8333, 0.5002], ["N", 0.5, 0.0, 0.5002], ["N", 0.6667, 0.3333, 0.5002], ["N", 0.8333, 0.6667, 0.5002], ["N", 0.8333, 0.1667, 0.5002], ["Ga", 0.0, 0.5, 0.4607], ["Ga", 0.1667, 0.8333, 0.4607], ["Ga", 0.0, 0.0, 0.4607], ["Ga", 0.1667, 0.3333, 0.4607], ["Ga", 0.3333, 0.6667, 0.4607], ["Ga", 0.3333, 0.1667, 0.4607], ["Ga", 0.5, 0.5, 0.4607], ["Ga", 0.6667, 0.8333, 0.4607], ["Ga", 0.5, 0.0, 0.4607], ["Ga", 0.6667, 0.3333, 0.4607], ["Ga", 0.8333, 0.6667, 0.4607], ["Ga", 0.8333, 0.1667, 0.4607], ["N", 0.1667, 0.6667, 0.4478], ["N", 0.3333, 1.0, 0.4478], ["N", 0.1667, 0.1667, 0.4478], ["N", 0.3333, 0.5, 0.4478], ["N", 0.5, 0.8333, 0.4478], ["N", 0.5, 0.3333, 0.4478], ["N", 0.6667, 0.6667, 0.4478], ["N", 0.8333, 1.0, 0.4478], ["N", 0.6667, 0.1667, 0.4478], ["N", 0.8333, 0.5, 0.4478], ["N", 0.0, 0.8333, 0.4478], ["N", 1.0, 0.3333, 0.4478], ["Ga", 0.1667, 0.6667, 0.4084], ["Ga", 0.3333, 1.0, 0.4084], ["Ga", 0.1667, 0.1667, 0.4084], ["Ga", 0.3333, 0.5, 0.4084], ["Ga", 0.5, 0.8333, 0.4084], ["Ga", 0.5, 0.3333, 0.4084], ["Ga", 0.6667, 0.6667, 0.4084], ["Ga", 0.8333, 1.0, 0.4084], ["Ga", 0.6667, 0.1667, 0.4084], ["Ga", 0.8333, 0.5, 0.4084], ["Ga", 0.0, 0.8333, 0.4084], ["Ga", 1.0, 0.3333, 0.4084], ["N", 0.0, 0.5, 0.3955], ["N", 0.1667, 0.8333, 0.3955], ["N", 0.0, 0.0, 0.3955], ["N", 0.1667, 0.3333, 0.3955], ["N", 0.3333, 0.6667, 0.3955], ["N", 0.3333, 0.1667, 0.3955], ["N", 0.5, 0.5, 0.3955], ["N", 0.6667, 0.8333, 0.3955], ["N", 0.5, 0.0, 0.3955], ["N", 0.6667, 0.3333, 0.3955], ["N", 0.8333, 0.6667, 0.3955], ["N", 0.8333, 0.1667, 0.3955], ["Ga", 0.0, 0.5, 0.3561], ["Ga", 0.1667, 0.8333, 0.3561], ["Ga", 0.0, 0.0, 0.3561], ["Ga", 0.1667, 0.3333, 0.3561], ["Ga", 0.3333, 0.6667, 0.3561], ["Ga", 0.3333, 0.1667, 0.3561], ["Ga", 0.5, 0.5, 0.3561], ["Ga", 0.6667, 0.8333, 0.3561], ["Ga", 0.5, 0.0, 0.3561], ["Ga", 0.6667, 0.3333, 0.3561], ["Ga", 0.8333, 0.6667, 0.3561], ["Ga", 0.8333, 0.1667, 0.3561], ["N", 0.1667, 0.6667, 0.3432], ["N", 0.3333, 1.0, 0.3432], ["N", 0.1667, 0.1667, 0.3432], ["N", 0.3333, 0.5, 0.3432], ["N", 0.5, 0.8333, 0.3432], ["N", 0.5, 0.3333, 0.3432], ["N", 0.6667, 0.6667, 0.3432], ["N", 0.8333, 1.0, 0.3432], ["N", 0.6667, 0.1667, 0.3432], ["N", 0.8333, 0.5, 0.3432], ["N", 0.0, 0.8333, 0.3432], ["N", 1.0, 0.3333, 0.3432], ["H", 0.3333, 1.0, 0.3226], ["H", 0.1667, 0.1667, 0.3226], ["H", 0.3333, 0.5, 0.3226], ["H", 0.5, 0.8333, 0.3226], ["H", 0.6667, 0.6667, 0.3226], ["H", 0.6667, 0.1667, 0.3226], ["H", 0.8333, 0.5, 0.3226], ["H", 0.0, 0.8333, 0.3226], ["H", 1.0, 0.3333, 0.3226], ["Ga", 0.9974, 0.4925, 0.9935], ["Ga", 0.1612, 0.8292, 0.0003], ["Ga", 0.0011, 0.0078, 0.9984], ["Ga", 0.177, 0.3373, 0.9995], ["Ga", 0.3468, 0.6847, 0.9993], ["Ga", 0.3366, 0.159, 0.9975], ["Ga", 0.4982, 0.5098, 0.0016], ["Ga", 0.6704, 0.8351, 0.0097], ["Ga", 0.4822, 0.9714, 0.0], ["Ga", 0.6603, 0.3359, 0.9985], ["Ga", 0.8384, 0.6664, 0.008], ["Ga", 0.8181, 0.1608, 0.9997], ["N", 0.1636, 0.6601, 0.011], ["N", 0.3284, 0.9917, 0.0136], ["N", 0.1718, 0.1667, 0.0123], ["N", 0.3323, 0.5098, 0.0135], ["N", 0.5061, 0.8309, 0.0181], ["N", 0.4963, 0.3381, 0.0121], ["N", 0.672, 0.6678, 0.0148], ["N", 0.8353, 0.0041, 0.0136], ["N", 0.65, 0.1602, 0.0114], ["N", 0.8349, 0.4964, 0.012], ["N", 0.9983, 0.8392, 0.0135], ["N", 0.9964, 0.3269, 0.0103], ["Ga", 0.1657, 0.6646, 0.051], ["Ga", 0.3329, 0.9997, 0.0523], ["Ga", 0.1686, 0.1674, 0.0516], ["Ga", 0.3322, 0.5014, 0.0525], ["Ga", 0.4982, 0.833, 0.0556], ["Ga", 0.4987, 0.3327, 0.0517], ["Ga", 0.6658, 0.6647, 0.0548], ["Ga", 0.8368, 0.0036, 0.0534], ["Ga", 0.6635, 0.1652, 0.0515], ["Ga", 0.8343, 0.4964, 0.0524], ["Ga", 0.0026, 0.8369, 0.0532], ["Ga", 0.0005, 0.3335, 0.0508], ["N", 0.0, 0.5, 0.0652], ["N", 0.1667, 0.8333, 0.0652], ["N", 0.0, 0.0, 0.0652], ["N", 0.1667, 0.3333, 0.0652], ["N", 0.3333, 0.6667, 0.0652], ["N", 0.3333, 0.1667, 0.0652], ["N", 0.5, 0.5, 0.0652], ["N", 0.6667, 0.8333, 0.0652], ["N", 0.5, 0.0, 0.0652], ["N", 0.6667, 0.3333, 0.0652], ["N", 0.8333, 0.6667, 0.0652], ["N", 0.8333, 0.1667, 0.0652], ["Ga", 0.0, 0.5, 0.1047], ["Ga", 0.1667, 0.8333, 0.1047], ["Ga", 0.0, 0.0, 0.1047], ["Ga", 0.1667, 0.3333, 0.1047], ["Ga", 0.3333, 0.6667, 0.1047], ["Ga", 0.3333, 0.1667, 0.1047], ["Ga", 0.5, 0.5, 0.1047], ["Ga", 0.6667, 0.8333, 0.1047], ["Ga", 0.5, 0.0, 0.1047], ["Ga", 0.6667, 0.3333, 0.1047], ["Ga", 0.8333, 0.6667, 0.1047], ["Ga", 0.8333, 0.1667, 0.1047], ["N", 0.1667, 0.6667, 0.1176], ["N", 0.3333, 1.0, 0.1176], ["N", 0.1667, 0.1667, 0.1176], ["N", 0.3333, 0.5, 0.1176], ["N", 0.5, 0.8333, 0.1176], ["N", 0.5, 0.3333, 0.1176], ["N", 0.6667, 0.6667, 0.1176], ["N", 0.8333, 1.0, 0.1176], ["N", 0.6667, 0.1667, 0.1176], ["N", 0.8333, 0.5, 0.1176], ["N", 0.0, 0.8333, 0.1176], ["N", 1.0, 0.3333, 0.1176], ["Ga", 0.1667, 0.6667, 0.157], ["Ga", 0.3333, 1.0, 0.157], ["Ga", 0.1667, 0.1667, 0.157], ["Ga", 0.3333, 0.5, 0.157], ["Ga", 0.5, 0.8333, 0.157], ["Ga", 0.5, 0.3333, 0.157], ["Ga", 0.6667, 0.6667, 0.157], ["Ga", 0.8333, 1.0, 0.157], ["Ga", 0.6667, 0.1667, 0.157], ["Ga", 0.8333, 0.5, 0.157], ["Ga", 0.0, 0.8333, 0.157], ["Ga", 1.0, 0.3333, 0.157], ["N", 0.0, 0.5, 0.1699], ["N", 0.1667, 0.8333, 0.1699], ["N", 0.0, 0.0, 0.1699], ["N", 0.1667, 0.3333, 0.1699], ["N", 0.3333, 0.6667, 0.1699], ["N", 0.3333, 0.1667, 0.1699], ["N", 0.5, 0.5, 0.1699], ["N", 0.6667, 0.8333, 0.1699], ["N", 0.5, 0.0, 0.1699], ["N", 0.6667, 0.3333, 0.1699], ["N", 0.8333, 0.6667, 0.1699], ["N", 0.8333, 0.1667, 0.1699], ["Ga", 0.0, 0.5, 0.2094], ["Ga", 0.1667, 0.8333, 0.2094], ["Ga", 0.0, 0.0, 0.2094], ["Ga", 0.1667, 0.3333, 0.2094], ["Ga", 0.3333, 0.6667, 0.2094], ["Ga", 0.3333, 0.1667, 0.2094], ["Ga", 0.5, 0.5, 0.2094], ["Ga", 0.6667, 0.8333, 0.2094], ["Ga", 0.5, 0.0, 0.2094], ["Ga", 0.6667, 0.3333, 0.2094], ["Ga", 0.8333, 0.6667, 0.2094], ["Ga", 0.8333, 0.1667, 0.2094], ["N", 0.1667, 0.6667, 0.2223], ["N", 0.3333, 1.0, 0.2223], ["N", 0.1667, 0.1667, 0.2223], ["N", 0.3333, 0.5, 0.2223], ["N", 0.5, 0.8333, 0.2223], ["N", 0.5, 0.3333, 0.2223], ["N", 0.6667, 0.6667, 0.2223], ["N", 0.8333, 1.0, 0.2223], ["N", 0.6667, 0.1667, 0.2223], ["N", 0.8333, 0.5, 0.2223], ["N", 0.0, 0.8333, 0.2223], ["N", 1.0, 0.3333, 0.2223], ["H", 0.3333, 1.0, 0.2428], ["H", 0.1667, 0.1667, 0.2428], ["H", 0.3333, 0.5, 0.2428], ["H", 0.5, 0.8333, 0.2428], ["H", 0.6667, 0.6667, 0.2428], ["H", 0.6667, 0.1667, 0.2428], ["H", 0.8333, 0.5, 0.2428], ["H", 0.0, 0.8333, 0.2428], ["H", 1.0, 0.3333, 0.2428], ["N", 0.6071, 0.7865, 0.8655], ["La", 0.2755, 0.4994, 0.628], ["O", 0.2289, 0.242, 0.7134], ["N", 0.3628, 0.1391, 0.9603], ["O", 0.3294, 0.161, 0.6025], ["O", 0.4676, 0.5817, 0.7248], ["O", 0.6592, 0.4694, 0.6636], ["La", 0.0843, 0.7876, 0.6203], ["O", 0.0107, 0.9606, 0.603], ["N", 0.7303, 0.221, 0.7624], ["O", 0.8448, 0.1783, 0.6039], ["O", 0.0315, 0.8144, 0.8231], ["O", 0.6862, 0.1625, 0.6558], ["O", 0.6514, 0.8046, 0.6014], ["La", 0.6763, 0.6217, 0.6278], ["La", 0.0611, 0.8416, 0.8709], ["La", 0.796, 0.4859, 0.9264], ["La", 0.2011, 0.6805, 0.9415], ["La", 0.8636, 0.5702, 0.6923], ["O", 0.0613, 0.3735, 0.6524], ["O", 0.3325, 0.7173, 0.8329], ["O", 0.5105, 0.5751, 0.9672], ["La", 0.6174, 0.5662, 0.7586], ["O", 0.4566, 0.3284, 0.767], ["O", 0.2631, 0.1053, 0.8022], ["La", 0.2812, 0.8889, 0.8117], ["O", 0.4157, 0.3598, 0.863], ["La", 0.676, 0.1724, 0.7022], ["O", 0.2442, 0.0167, 0.7432], ["O", 0.6583, 0.3593, 0.9615], ["La", 0.4226, 0.3639, 0.9416], ["O", 0.541, 0.9596, 0.7313], ["O", 0.1179, 0.8098, 0.9646], ["O", 0.8549, 0.6233, 0.8715], ["La", 0.4783, 0.1243, 0.7566], ["La", 0.0272, 0.0409, 0.8157], ["O", 0.0251, 0.0684, 0.6741], ["O", 0.5969, 0.9588, 0.9117], ["La", 0.5687, 0.7724, 0.8158], ["N", 0.9789, 0.8083, 0.7119], ["La", 0.1551, 0.9956, 0.9375], ["O", 0.679, 0.4797, 0.7222], ["O", 0.1695, 0.2945, 0.8252], ["O", 0.973, 0.6313, 0.6504], ["La", 0.9172, 0.4338, 0.7563], ["La", 0.6941, 0.9828, 0.6285], ["O", 0.6366, 0.5973, 0.821], ["La", 0.6233, 0.588, 0.8719], ["La", 0.7157, 0.1881, 0.8131], ["O", 0.8425, 0.0903, 0.7125], ["La", 0.7753, 0.0302, 0.7592], ["O", 0.2318, 0.9915, 0.6488], ["O", 0.2476, 0.2041, 0.9109], ["O", 0.9041, 0.3874, 0.7073], ["O", 0.3069, 0.9608, 0.8582], ["La", 0.8309, 0.8912, 0.6944], ["N", 0.4234, 0.8332, 0.9683], ["O", 0.3177, 0.3686, 0.6571], ["La", 0.7722, 0.025, 0.876], ["O", 0.8616, 0.6634, 0.601], ["La", 0.8372, 0.5693, 0.8207], ["O", 0.6372, 0.5697, 0.919], ["O", 0.9653, 0.2309, 0.8975], ["La", 0.0389, 0.8256, 0.7574], ["La", 0.4728, 0.4023, 0.6952], ["O", 0.1652, 0.3224, 0.601], ["O", 0.1979, 0.7073, 0.7742], ["O", 0.6141, 0.3191, 0.8299], ["La", 0.1409, 0.1443, 0.6308], ["O", 0.7958, 0.0178, 0.8129], ["La", 0.1705, 0.271, 0.8753], ["O", 0.1757, 0.8112, 0.9078], ["O", 0.9907, 0.0263, 0.9618], ["O", 0.0149, 0.0287, 0.8645], ["O", 0.07, 0.5508, 0.6018], ["O", 0.5003, 0.9918, 0.7932], ["La", 0.2077, 0.2282, 0.7581], ["O", 0.3973, 0.5515, 0.7904], ["La", 0.0569, 0.2853, 0.6937], ["La", 0.4134, 0.7319, 0.7467], ["O", 0.5017, 0.9961, 0.6055], ["O", 0.6275, 0.2764, 0.9087], ["O", 0.9247, 0.4228, 0.8076], ["O", 0.7724, 0.1306, 0.9633], ["O", 0.6168, 0.0741, 0.8561], ["La", 0.9933, 0.2518, 0.9434], ["O", 0.6698, 0.3361, 0.6047], ["O", 0.8469, 0.6062, 0.7738], ["O", 0.7003, 0.8048, 0.6576], ["O", 0.0923, 0.363, 0.7617], ["N", 0.9863, 0.4749, 0.9551], ["La", 0.1769, 0.5016, 0.8032], ["O", 0.6272, 0.7941, 0.767], ["O", 0.9893, 0.0126, 0.7674], ["O", 0.2131, 0.3477, 0.9629], ["La", 0.8823, 0.3872, 0.6296], ["La", 0.2078, 0.0229, 0.6959], ["La", 0.4175, 0.3563, 0.8146], ["O", 0.3668, 0.6529, 0.9132], ["La", 0.498, 0.191, 0.869], ["O", 0.4714, 0.5086, 0.6034], ["La", 0.487, 0.1682, 0.6323], ["La", 0.5684, 0.7526, 0.936], ["O", 0.4635, 0.1747, 0.7002], ["La", 0.5689, 0.1074, 0.9433], ["La", 0.4083, 0.8153, 0.8769]]}, "structure_after_r2scan": {"lattice_angstrom": [[9.567, 5.524, 0.0], [-9.567, 5.524, 0.0], [0.0, 0.0, 49.622]], "sites_fractional": [["Ga", 0.0092, 0.5052, 0.5665], ["Ga", 0.1706, 0.8394, 0.5553], ["Ga", 0.9997, 0.9955, 0.5666], ["Ga", 0.1622, 0.329, 0.5641], ["Ga", 0.3378, 0.6682, 0.5578], ["Ga", 0.3321, 0.1722, 0.5667], ["Ga", 0.4955, 0.502, 0.5666], ["Ga", 0.6715, 0.8338, 0.5653], ["Ga", 0.5006, 0.0022, 0.5691], ["Ga", 0.6657, 0.3337, 0.5683], ["Ga", 0.8348, 0.662, 0.5654], ["Ga", 0.8358, 0.1698, 0.5673], ["N", 0.1714, 0.6712, 0.5506], ["N", 0.3389, 0.0063, 0.5526], ["N", 0.1641, 0.1631, 0.552], ["N", 0.3296, 0.4981, 0.551], ["N", 0.5032, 0.8378, 0.5528], ["N", 0.5008, 0.3375, 0.5535], ["N", 0.6682, 0.6648, 0.5526], ["N", 0.8373, 0.003, 0.5529], ["N", 0.665, 0.1658, 0.5539], ["N", 0.8372, 0.4965, 0.5532], ["N", 0.9989, 0.8302, 0.551], ["N", 0.9994, 0.3361, 0.5523], ["Ga", 0.1652, 0.6644, 0.511], ["Ga", 0.3384, 0.0051, 0.5127], ["Ga", 0.1662, 0.1655, 0.5134], ["Ga", 0.3331, 0.4974, 0.512], ["Ga", 0.5031, 0.837, 0.5129], ["Ga", 0.5012, 0.3345, 0.5142], ["Ga", 0.6665, 0.6659, 0.5136], ["Ga", 0.8346, 0.0017, 0.5139], ["Ga", 0.6673, 0.1675, 0.5146], ["Ga", 0.8329, 0.4984, 0.514], ["Ga", 0.9964, 0.8331, 0.5119], ["Ga", 0.9989, 0.3328, 0.5135], ["N", 0.0, 0.5, 0.5002], ["N", 0.1667, 0.8333, 0.5002], ["N", 0.0, 0.0, 0.5002], ["N", 0.1667, 0.3333, 0.5002], ["N", 0.3333, 0.6667, 0.5002], ["N", 0.3333, 0.1667, 0.5002], ["N", 0.5, 0.5, 0.5002], ["N", 0.6667, 0.8333, 0.5002], ["N", 0.5, 0.0, 0.5002], ["N", 0.6667, 0.3333, 0.5002], ["N", 0.8333, 0.6667, 0.5002], ["N", 0.8333, 0.1667, 0.5002], ["Ga", 0.0, 0.5, 0.4607], ["Ga", 0.1667, 0.8333, 0.4607], ["Ga", 0.0, 0.0, 0.4607], ["Ga", 0.1667, 0.3333, 0.4607], ["Ga", 0.3333, 0.6667, 0.4607], ["Ga", 0.3333, 0.1667, 0.4607], ["Ga", 0.5, 0.5, 0.4607], ["Ga", 0.6667, 0.8333, 0.4607], ["Ga", 0.5, 0.0, 0.4607], ["Ga", 0.6667, 0.3333, 0.4607], ["Ga", 0.8333, 0.6667, 0.4607], ["Ga", 0.8333, 0.1667, 0.4607], ["N", 0.1667, 0.6667, 0.4478], ["N", 0.3333, 1.0, 0.4478], ["N", 0.1667, 0.1667, 0.4478], ["N", 0.3333, 0.5, 0.4478], ["N", 0.5, 0.8333, 0.4478], ["N", 0.5, 0.3333, 0.4478], ["N", 0.6667, 0.6667, 0.4478], ["N", 0.8333, 1.0, 0.4478], ["N", 0.6667, 0.1667, 0.4478], ["N", 0.8333, 0.5, 0.4478], ["N", 0.0, 0.8333, 0.4478], ["N", 1.0, 0.3333, 0.4478], ["Ga", 0.1667, 0.6667, 0.4084], ["Ga", 0.3333, 1.0, 0.4084], ["Ga", 0.1667, 0.1667, 0.4084], ["Ga", 0.3333, 0.5, 0.4084], ["Ga", 0.5, 0.8333, 0.4084], ["Ga", 0.5, 0.3333, 0.4084], ["Ga", 0.6667, 0.6667, 0.4084], ["Ga", 0.8333, 1.0, 0.4084], ["Ga", 0.6667, 0.1667, 0.4084], ["Ga", 0.8333, 0.5, 0.4084], ["Ga", 0.0, 0.8333, 0.4084], ["Ga", 1.0, 0.3333, 0.4084], ["N", 0.0, 0.5, 0.3955], ["N", 0.1667, 0.8333, 0.3955], ["N", 0.0, 0.0, 0.3955], ["N", 0.1667, 0.3333, 0.3955], ["N", 0.3333, 0.6667, 0.3955], ["N", 0.3333, 0.1667, 0.3955], ["N", 0.5, 0.5, 0.3955], ["N", 0.6667, 0.8333, 0.3955], ["N", 0.5, 0.0, 0.3955], ["N", 0.6667, 0.3333, 0.3955], ["N", 0.8333, 0.6667, 0.3955], ["N", 0.8333, 0.1667, 0.3955], ["Ga", 0.0, 0.5, 0.3561], ["Ga", 0.1667, 0.8333, 0.3561], ["Ga", 0.0, 0.0, 0.3561], ["Ga", 0.1667, 0.3333, 0.3561], ["Ga", 0.3333, 0.6667, 0.3561], ["Ga", 0.3333, 0.1667, 0.3561], ["Ga", 0.5, 0.5, 0.3561], ["Ga", 0.6667, 0.8333, 0.3561], ["Ga", 0.5, 0.0, 0.3561], ["Ga", 0.6667, 0.3333, 0.3561], ["Ga", 0.8333, 0.6667, 0.3561], ["Ga", 0.8333, 0.1667, 0.3561], ["N", 0.1667, 0.6667, 0.3432], ["N", 0.3333, 1.0, 0.3432], ["N", 0.1667, 0.1667, 0.3432], ["N", 0.3333, 0.5, 0.3432], ["N", 0.5, 0.8333, 0.3432], ["N", 0.5, 0.3333, 0.3432], ["N", 0.6667, 0.6667, 0.3432], ["N", 0.8333, 1.0, 0.3432], ["N", 0.6667, 0.1667, 0.3432], ["N", 0.8333, 0.5, 0.3432], ["N", 0.0, 0.8333, 0.3432], ["N", 1.0, 0.3333, 0.3432], ["H", 0.3333, 1.0, 0.3226], ["H", 0.1667, 0.1667, 0.3226], ["H", 0.3333, 0.5, 0.3226], ["H", 0.5, 0.8333, 0.3226], ["H", 0.6667, 0.6667, 0.3226], ["H", 0.6667, 0.1667, 0.3226], ["H", 0.8333, 0.5, 0.3226], ["H", 0.0, 0.8333, 0.3226], ["H", 1.0, 0.3333, 0.3226], ["Ga", 0.9984, 0.4929, 0.9934], ["Ga", 0.1611, 0.8301, 0.0007], ["Ga", 0.9998, 0.0072, 0.9985], ["Ga", 0.1781, 0.336, 0.9989], ["Ga", 0.3471, 0.6853, 0.9991], ["Ga", 0.3374, 0.1587, 0.9972], ["Ga", 0.4978, 0.509, 0.0008], ["Ga", 0.6688, 0.8349, 0.0086], ["Ga", 0.4818, 0.9715, 0.9998], ["Ga", 0.6608, 0.3367, 0.9981], ["Ga", 0.8381, 0.6666, 0.0071], ["Ga", 0.8191, 0.1618, 0.9995], ["N", 0.1641, 0.6613, 0.0113], ["N", 0.329, 0.992, 0.0138], ["N", 0.1718, 0.1656, 0.0123], ["N", 0.3325, 0.5094, 0.0132], ["N", 0.506, 0.8314, 0.0181], ["N", 0.4966, 0.3382, 0.012], ["N", 0.6712, 0.6679, 0.0145], ["N", 0.8339, 0.0038, 0.0135], ["N", 0.6507, 0.1609, 0.0113], ["N", 0.8352, 0.497, 0.012], ["N", 0.9975, 0.839, 0.0137], ["N", 0.9979, 0.327, 0.0103], ["Ga", 0.1658, 0.6646, 0.0508], ["Ga", 0.333, 0.9998, 0.0522], ["Ga", 0.1686, 0.1672, 0.0513], ["Ga", 0.3321, 0.5015, 0.052], ["Ga", 0.4983, 0.8331, 0.0554], ["Ga", 0.4987, 0.3328, 0.0514], ["Ga", 0.6658, 0.665, 0.0542], ["Ga", 0.8363, 0.0033, 0.0531], ["Ga", 0.6632, 0.1652, 0.0512], ["Ga", 0.8343, 0.4967, 0.0521], ["Ga", 0.0021, 0.8365, 0.053], ["Ga", 0.0007, 0.3334, 0.0504], ["N", 0.0, 0.5, 0.0652], ["N", 0.1667, 0.8333, 0.0652], ["N", 0.0, 0.0, 0.0652], ["N", 0.1667, 0.3333, 0.0652], ["N", 0.3333, 0.6667, 0.0652], ["N", 0.3333, 0.1667, 0.0652], ["N", 0.5, 0.5, 0.0652], ["N", 0.6667, 0.8333, 0.0652], ["N", 0.5, 0.0, 0.0652], ["N", 0.6667, 0.3333, 0.0652], ["N", 0.8333, 0.6667, 0.0652], ["N", 0.8333, 0.1667, 0.0652], ["Ga", 0.0, 0.5, 0.1047], ["Ga", 0.1667, 0.8333, 0.1047], ["Ga", 0.0, 0.0, 0.1047], ["Ga", 0.1667, 0.3333, 0.1047], ["Ga", 0.3333, 0.6667, 0.1047], ["Ga", 0.3333, 0.1667, 0.1047], ["Ga", 0.5, 0.5, 0.1047], ["Ga", 0.6667, 0.8333, 0.1047], ["Ga", 0.5, 0.0, 0.1047], ["Ga", 0.6667, 0.3333, 0.1047], ["Ga", 0.8333, 0.6667, 0.1047], ["Ga", 0.8333, 0.1667, 0.1047], ["N", 0.1667, 0.6667, 0.1176], ["N", 0.3333, 1.0, 0.1176], ["N", 0.1667, 0.1667, 0.1176], ["N", 0.3333, 0.5, 0.1176], ["N", 0.5, 0.8333, 0.1176], ["N", 0.5, 0.3333, 0.1176], ["N", 0.6667, 0.6667, 0.1176], ["N", 0.8333, 1.0, 0.1176], ["N", 0.6667, 0.1667, 0.1176], ["N", 0.8333, 0.5, 0.1176], ["N", 0.0, 0.8333, 0.1176], ["N", 1.0, 0.3333, 0.1176], ["Ga", 0.1667, 0.6667, 0.157], ["Ga", 0.3333, 1.0, 0.157], ["Ga", 0.1667, 0.1667, 0.157], ["Ga", 0.3333, 0.5, 0.157], ["Ga", 0.5, 0.8333, 0.157], ["Ga", 0.5, 0.3333, 0.157], ["Ga", 0.6667, 0.6667, 0.157], ["Ga", 0.8333, 1.0, 0.157], ["Ga", 0.6667, 0.1667, 0.157], ["Ga", 0.8333, 0.5, 0.157], ["Ga", 0.0, 0.8333, 0.157], ["Ga", 1.0, 0.3333, 0.157], ["N", 0.0, 0.5, 0.1699], ["N", 0.1667, 0.8333, 0.1699], ["N", 0.0, 0.0, 0.1699], ["N", 0.1667, 0.3333, 0.1699], ["N", 0.3333, 0.6667, 0.1699], ["N", 0.3333, 0.1667, 0.1699], ["N", 0.5, 0.5, 0.1699], ["N", 0.6667, 0.8333, 0.1699], ["N", 0.5, 0.0, 0.1699], ["N", 0.6667, 0.3333, 0.1699], ["N", 0.8333, 0.6667, 0.1699], ["N", 0.8333, 0.1667, 0.1699], ["Ga", 0.0, 0.5, 0.2094], ["Ga", 0.1667, 0.8333, 0.2094], ["Ga", 0.0, 0.0, 0.2094], ["Ga", 0.1667, 0.3333, 0.2094], ["Ga", 0.3333, 0.6667, 0.2094], ["Ga", 0.3333, 0.1667, 0.2094], ["Ga", 0.5, 0.5, 0.2094], ["Ga", 0.6667, 0.8333, 0.2094], ["Ga", 0.5, 0.0, 0.2094], ["Ga", 0.6667, 0.3333, 0.2094], ["Ga", 0.8333, 0.6667, 0.2094], ["Ga", 0.8333, 0.1667, 0.2094], ["N", 0.1667, 0.6667, 0.2223], ["N", 0.3333, 1.0, 0.2223], ["N", 0.1667, 0.1667, 0.2223], ["N", 0.3333, 0.5, 0.2223], ["N", 0.5, 0.8333, 0.2223], ["N", 0.5, 0.3333, 0.2223], ["N", 0.6667, 0.6667, 0.2223], ["N", 0.8333, 1.0, 0.2223], ["N", 0.6667, 0.1667, 0.2223], ["N", 0.8333, 0.5, 0.2223], ["N", 0.0, 0.8333, 0.2223], ["N", 1.0, 0.3333, 0.2223], ["H", 0.3333, 1.0, 0.2428], ["H", 0.1667, 0.1667, 0.2428], ["H", 0.3333, 0.5, 0.2428], ["H", 0.5, 0.8333, 0.2428], ["H", 0.6667, 0.6667, 0.2428], ["H", 0.6667, 0.1667, 0.2428], ["H", 0.8333, 0.5, 0.2428], ["H", 0.0, 0.8333, 0.2428], ["H", 1.0, 0.3333, 0.2428], ["N", 0.6115, 0.7923, 0.8648], ["La", 0.2652, 0.5021, 0.6282], ["O", 0.219, 0.2561, 0.7112], ["N", 0.3663, 0.1381, 0.9604], ["O", 0.3226, 0.1688, 0.6027], ["O", 0.4898, 0.6063, 0.7219], ["O", 0.6636, 0.5101, 0.6639], ["La", 0.0823, 0.7899, 0.6211], ["O", 0.0126, 0.9609, 0.602], ["N", 0.721, 0.2289, 0.7649], ["O", 0.841, 0.1815, 0.604], ["O", 0.0306, 0.82, 0.8225], ["O", 0.6873, 0.1861, 0.6565], ["O", 0.6725, 0.8345, 0.6012], ["La", 0.6708, 0.6434, 0.627], ["La", 0.0562, 0.843, 0.8708], ["La", 0.7983, 0.4889, 0.9252], ["La", 0.2006, 0.6868, 0.9411], ["La", 0.8565, 0.5787, 0.6925], ["O", 0.055, 0.3678, 0.6515], ["O", 0.3304, 0.7115, 0.8326], ["O", 0.5115, 0.5716, 0.9664], ["La", 0.6161, 0.5694, 0.7563], ["O", 0.4514, 0.3358, 0.7664], ["O", 0.2797, 0.1013, 0.8011], ["La", 0.2783, 0.8821, 0.8124], ["O", 0.4169, 0.3697, 0.8625], ["La", 0.652, 0.1937, 0.7034], ["O", 0.2427, 0.0333, 0.7405], ["O", 0.6617, 0.3644, 0.9615], ["La", 0.4323, 0.3612, 0.94], ["O", 0.5191, 0.975, 0.732], ["O", 0.1184, 0.8144, 0.9652], ["O", 0.8524, 0.624, 0.8697], ["La", 0.4661, 0.1223, 0.7624], ["La", 0.031, 0.0469, 0.8155], ["O", 0.9977, 0.0634, 0.6738], ["O", 0.5943, 0.9595, 0.912], ["La", 0.5703, 0.7816, 0.8146], ["N", 0.9566, 0.8117, 0.7127], ["La", 0.1538, 0.9989, 0.9379], ["O", 0.6585, 0.4382, 0.7205], ["O", 0.1752, 0.2968, 0.8242], ["O", 0.9802, 0.63, 0.6517], ["La", 0.9081, 0.4379, 0.7559], ["La", 0.6787, 0.995, 0.6299], ["O", 0.6316, 0.5989, 0.8198], ["La", 0.6219, 0.5908, 0.8713], ["La", 0.7198, 0.1955, 0.8146], ["O", 0.8161, 0.0927, 0.7124], ["La", 0.7746, 0.0468, 0.7587], ["O", 0.2118, 0.9885, 0.6478], ["O", 0.2595, 0.2004, 0.9091], ["O", 0.8973, 0.3945, 0.7066], ["O", 0.3009, 0.9525, 0.8593], ["La", 0.7991, 0.8864, 0.6954], ["N", 0.4252, 0.8334, 0.9685], ["O", 0.3215, 0.3643, 0.6525], ["La", 0.7785, 0.0293, 0.8733], ["O", 0.856, 0.6611, 0.6017], ["La", 0.836, 0.5764, 0.8195], ["O", 0.6496, 0.5813, 0.9188], ["O", 0.9715, 0.2383, 0.8974], ["La", 0.0361, 0.8405, 0.7567], ["La", 0.4636, 0.4127, 0.6925], ["O", 0.1618, 0.3265, 0.6002], ["O", 0.2036, 0.7112, 0.7741], ["O", 0.6096, 0.3197, 0.8296], ["La", 0.1231, 0.1465, 0.6305], ["O", 0.8026, 0.0277, 0.8192], ["La", 0.1738, 0.2735, 0.8747], ["O", 0.1531, 0.8072, 0.9095], ["O", 0.9856, 0.0225, 0.962], ["O", 0.0163, 0.0345, 0.8643], ["O", 0.0721, 0.5536, 0.6016], ["O", 0.5064, 0.9758, 0.795], ["La", 0.2067, 0.2407, 0.7563], ["O", 0.3945, 0.5604, 0.7862], ["La", 0.028, 0.279, 0.694], ["La", 0.4163, 0.7445, 0.7473], ["O", 0.4849, 0.9908, 0.6061], ["O", 0.613, 0.2803, 0.909], ["O", 0.9265, 0.431, 0.8079], ["O", 0.7767, 0.1351, 0.9632], ["O", 0.6122, 0.0786, 0.8571], ["La", 0.9963, 0.2559, 0.9429], ["O", 0.6623, 0.3363, 0.605], ["O", 0.8461, 0.6149, 0.7719], ["O", 0.6746, 0.8139, 0.6573], ["O", 0.0763, 0.3592, 0.7604], ["N", 0.9899, 0.4776, 0.9551], ["La", 0.1757, 0.5049, 0.8023], ["O", 0.6372, 0.8075, 0.7655], ["O", 0.99, 0.0271, 0.7682], ["O", 0.2143, 0.3397, 0.9625], ["La", 0.8745, 0.3929, 0.6305], ["La", 0.189, 0.0312, 0.6941], ["La", 0.4214, 0.3635, 0.8138], ["O", 0.3642, 0.653, 0.9127], ["La", 0.4874, 0.1896, 0.8687], ["O", 0.4677, 0.5361, 0.6014], ["La", 0.4712, 0.1782, 0.6353], ["La", 0.5652, 0.7515, 0.935], ["O", 0.4452, 0.1845, 0.6854], ["La", 0.5731, 0.1092, 0.9427], ["La", 0.4131, 0.8178, 0.8763]]}, "definitions": "The barrier for holes is the channel's valence edge less the insulator's, and that for electrons is the insulator's conduction edge less the channel's. By our own rule, the glass's valence edge passes over one filled level for every 20 anions, which in oxides usually puts it 0.2 to 0.7 eV under the highest, and with nitrogen can put it further. Its conduction edge passes over up to as many empty levels that are spread over fewer than ten atoms.", "notes_on_the_results": {"caveats": ["Half or more of this design's stacks partly crystallised, so its mean barriers aren't those of a wholly amorphous insulator."]}, "run_times": ["r²SCAN and HSE06 on the channel's crystal (4 atoms): 11 s on 16 vCPUs (Intel Xeon).", "melt, quench and vibrations of the glass with PET-MAD, 6 runs (90 atoms): 1,530 to 3,086 s each on 4 vCPUs (AMD EPYC).", "r²SCAN relaxation of the glass in the DFT code, 6 runs (90 atoms): 169 to 448 s each on 16 vCPUs (AMD EPYC, Intel Xeon).", "levels of the glass in the DFT code, once with HSE06 and twice with dielectric-dependent PBE0, 6 runs (90 atoms): 265 to 980 s each on 16 vCPUs (AMD EPYC, Intel Xeon).", "melt and quench of the insulator on the channel with PET-MAD, 10 runs (274 atoms): 891 to 1,240 s each on 16 vCPUs (Intel Xeon).", "r²SCAN relaxation of the stack in the DFT code, 10 runs (364 atoms): 626 to 1,572 s each on 16 vCPUs (Intel Xeon)."]}